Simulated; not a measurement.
{"formula": "Sr2MnTeO6", "space_group": "P2_1/c", "property": "magnetocrystalline anisotropy and orbital moments", "method": {"name": "r²SCAN with spin–orbit coupling, by second variation with a local stand-in for r²SCAN's exchange–correlation kernel in the spins' response", "program": "dft", "known_error": "On insulators with first-row d³ or high-spin d⁵ ions in our tests, it missed the measured anisotropy by up to 0.35 meV per magnetic atom."}, "notes": ["These values belong to the calculated collinear order, which may well not be the real one, and another order would have others.", "Spin–orbit coupling is added to the collinear state by second variation. In r²SCAN the spin moments within atomic spheres are Mn ±4.13 μB. This calculation leaves out the U, so its moments and gap differ from the ground state's. Without spin–orbit coupling, and on a rough k-mesh, the gap is about 1.3 eV.", "The finest k-mesh has 256 points, with 146 empty bands and a smearing of 0.05 eV.", "The anisotropy is for 0 K, and includes the dipolar energy.", "The remaining notes are on the crystal's structure and ground state.", "In our tests on oxides of divalent Mn or Ni, the gap in r²SCAN with a U was mostly too narrow, by up to 1.8 eV.", "r²SCAN+U can choose the wrong magnetic order, or give one to a crystal that really has none."], "caution": "Some of these results are doubtful; see the notes after them.", "structure": {"cell": {"a": 5.704, "b": 5.691, "c": 9.842, "beta": 125.31}, "sites": [["Sr", "4e", 0.2541, 0.0224, 0.75], ["Mn", "2a", 0, 0, 0], ["Te", "2d", 0.5, 0, 0.5], ["O", "4e", 0.2035, 0.0099, 0.2633], ["O", "4e", 0.2678, 0.71, 0.0309], ["O", "4e", 0.3247, 0.2347, 0.0319]], "relaxed_in": "r²SCAN+U (U = 1.7 eV on Mn)", "starting_structure": "a calculated one from the Materials Project"}, "values": {"anisotropy_constant_MJ_per_m3": 0.0005, "anisotropy_energy_meV_per_magnetic_atom": 0.0004, "hard_axis": "[1 0 0.98]", "direction_is_clear_of_the_known_error": false}, "ground_state": {"method": "r²SCAN+U", "program": "dft", "energy_above_hull_meV_per_atom": 0, "magnetic_order": "antiferromagnetic"}, "notes_on_the_results": {"notes": ["In the calculated order, spins are opposed in 2/3 of the Mn–Mn pairs at 5.69 Å and in none at 8.03 Å. The real crystal's pattern can be another.", "The easiest direction comes out as [1 0 −0.01]. Spins along b cost 0.0004 meV per magnetic atom more, and along [1 0 0.98], the hardest, 0.0709. The barrier between the first two is K = 0.0005 MJ/m³. K is less than semilocal functionals usually miss by in an insulator, so which direction is easier isn't settled.", "In meV per magnetic atom, the energy along b less that along [1 0 −0.01] is made of +0.0005 from spin–orbit coupling in second variation and −0.0001 from the dipolar fields of every atom's moment, an anion's too (without a sample's shape). Half the change in each element's spin–orbit energy is Sr −0.0007, Mn +0.0007, Te +0.0001, O +0.0004. That splits what two elements cause together equally between them, and would add up to the first part if second order were exact.", "Orbital moments within atomic spheres are all under 0.002 μB."]}, "run_times": {"this_property": ["r²SCAN single point with force-theorem magnetic anisotropy, 2 runs (20 atoms, 32 k-points, spin-polarised): 51 s and 2.2 min (256-point k-mesh for the non-self-consistent bands) on 16 vCPUs (AMD EPYC).", "pymatgen, Ewald sums of magnetic dipoles: 1 s on 4 vCPUs (AMD EPYC).", "Together these used 49 vCPU-minutes."]}}